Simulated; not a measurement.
{"defect": "a vacancy of O", "passivant": "2 H", "place": "1.0 Å into the β-Ga₂O₃ from interface 1, β-Ga₂O₃(-201) under amorphous SiO₂", "stack": "amorphous SiO₂ on β-Ga₂O₃(-201)", "series": ["the passivants of one O vacancy (at O145, a vacancy of O) in a stack of amorphous SiO₂ on β-Ga₂O₃(-201), by the passivant"], "model": "The clean cell has 249 atoms and is 10.6 × 10.6 Å in the plane. It repeats 14 Å of β-Ga₂O₃ and 13 Å of amorphous SiO₂, with no vacuum. The periodic stack has 14 Å of β-Ga₂O₃(-201), at its own lattice, and 13 Å of amorphous SiO₂, with two abrupt interfaces and no hydrogen. The glass was melted and quenched between the crystal's faces, with springs to keep the crystal whole, on the learned potential NEP89, and then annealed on the learned potential PET-MAD, while a restraint kept the layers from polarising along the normal. This one was chosen from 8 that r²SCAN relaxed, by their energies, gaps, built-in fields and odd coordinations. r²SCAN aged it by keeping whichever of 210 local disturbances lowered it, and relaxed its atoms and its period. In r²SCAN its highest filled orbital is a tail state, mostly on one O atom. It is one model of many possible local structures. In HSE06 the clean stack has filled states on O up to 0.4 eV over the crystal's valence edge, which can take a hole from a defect.", "method": "Plane-wave PAW DFT in our DFT code, with waves that fade out about a cutoff of 510 eV and end at 561, the one k-point (¼, ¼, ¼) and 0.01 eV of Gaussian smearing. The meta-GGA r²SCAN and the screened hybrid HSE06 each relaxed all the atoms, at a fixed lattice. The learned potential PET-MAD, which knows no charge, relaxed 46 starts of the bare defect and 58 with the passivant, and proposed their forms. Rough neutral single points, and then the relaxed states' orbitals, suggested which charges could be stable with the Fermi level between about -0.9 and 5.8 eV on HSE06's scale below. No charge past ±4 was tried, nor past ±2 in a cell that differs from the clean one only by an O atom or an added H. r²SCAN relaxed the likeliest forms, and any that were built by rule, with the charge +2, +1 or 0 when bare and +4, +3, +2, +1 or 0 with the passivant. In each charge that the bare defect or the passivated one held, it also relaxed any new form among the lowest two that another learned potential found from those forms and 32 or more distortions. For the bare and the passivated defect that search had two rounds, whose starts and forms are counted together, repeats included. The second had more and other distortions, and handed up to twice as many forms to r²SCAN. HSE06 relaxed the lowest of them, and further starts. Each charge's lowest state was then solved again with a free spin and a search for lower electronic states. A charge counts only if it stays at the defect, and its periodic images are removed by this study's own solution of Komsa and Pasquarello's model for layered dielectrics. The single points are only of the charges that HSE06 holds. So small a cell can't show a shallow level. A layer's band edges are calculated apart, in the same functional on a k-mesh, and lined up by the potential at its inner atoms. They are the bulk material's, and lack a thin layer's confinement, though a monolayer's are those of the lone sheet. A crystal's have r²SCAN's shift from spin–orbit coupling, which nothing else has, and a glass's lie in the tails of its bands. No energy has vibrations or temperature.", "known_errors": "Against 10 measured activation energies of H₂'s reaction with dangling bonds and of the H's loss, with zero-point terms, HSE06 was 0.35 eV off on average (16% of their size). That missed our marks, but beat predicting no change between like cases. The others' mean misses were: HISS 0.36 eV (17%), r²SCAN 0.39 eV (18%). At the Si and Ge of a channel, its barriers counted from H₂ in the gas were on average 0.33 eV too low (21%), and its energies to free an H atom 0.48 eV too high (18%). Some of the measured barriers count from H₂ dissolved in the oxide, which could move that first error by 0.1 eV (6%) either way. Those are all in Si, SiGe, SiC or SiO₂, and no other material's, passivant's or step's energy was checked. r²SCAN's anharmonic X–H stretches were on average 2.6% from 12 measured ones, some of them on free surfaces. That failed our check, as it did no better between like cases than predicting no change. Against 10 measured levels of dangling bonds at Si and SiC under SiO₂, HSE06 was 0.58 eV off on average (28% of the gap). That failed our check, as it did no better between like cases than predicting no change. On Si its +1/0 levels were on average 0.31 eV too low (28%), and its 0/−1 levels 0.13 eV too high (12%). On SiC those of a C adatom over a second-layer C, which may not be the measured centre, were 2.01 eV too high (62%). Against 46 measured levels of main-group defects in bulk crystals, placed in the middle of such stacks' channels, HSE06 gave a value for 43, and was 0.13 eV off on average (7% of the gap). That missed our marks, but beat predicting no change between like cases. Against 24 measured levels of transition metals placed likewise, HSE06 was 0.18 eV off on average (13% of the gap). That passed our check. Against 9 measured levels in insulators, which are less surely assigned, HSE06 gave a value for 7, and was 0.54 eV off on average (8% of the insulator's calculated gap), mostly too low. That missed our marks, but beat predicting no change between like cases. Against 36 measured valence offsets at insulators, HSE06 was 0.73 eV off on average (36% of their size), mostly too low. That missed our marks, but beat predicting no change between like cases. HSE06's isotropic hyperfine couplings were a median of 22% from 9 measured ones. That missed our marks, but beat predicting no change between like cases. This stack's HSE06 barrier for holes from β-Ga₂O₃ into amorphous SiO₂, as a mean over its interfaces, is 0.39 eV (39%) under the median of 3 laboratories' measurements, which span 0.8 eV. A 4×4 k-mesh moved r²SCAN's formation energies of seven defects by up to 0.03 eV (about 1%) in a stack on Si that is 12 Å wide, and a Si vacancy's by 0.18 eV (about 5%) in one of 11 Å. The search for forms had one round unless the method says two, and it can miss a lower one, above all in a glass. After one round, a harder search put some charge over 0.1 eV lower in r²SCAN in 18 of 70 random defects, by 0.55 eV on average (19% of those formation energies) and up to 1.3. After two, a third round did so in 8 of 50 others, by 0.47 eV on average (23% of those formation energies) and up to 1.0. A state with fewer than two unpaired electrons had our DFT code's light search for lower electronic states, and its standard one lowered none of 180 such states. In 139 defects, VASP's r²SCAN levels on the same structures differed by 0.02 eV on average (0.8% of the first layer's HSE06 gap). In 73 cases drawn at random, a wider search from another seed found a passivated form over 0.1 eV lower in r²SCAN for 21, by up to 3.44 eV (74% of its binding energy). In 69 cases, VASP's r²SCAN binding energy on the same structures differed by 0.03 eV on average (0.5%).", "notes": ["In HSE06's charge +4 the passivant has left the vacancy's neighbours, and bonds only to O203 and O185. That charge's energies and levels are those of the open vacancy with the passivant beside it.", "In HSE06's charge +3 the passivant has left the vacancy's neighbours, and bonds only to O203 and O185. The vacancy has itself moved or spread, so that charge's energies and levels include a rearrangement, which the bare defect's may lack. ", "In HSE06's charge +2 the passivant has left the vacancy's neighbours, and bonds only to O203 and O185. That charge's energies and levels are those of the open vacancy with the passivant beside it.", "The lone interstitial: In HSE06's charge +1 it brings the new bond O103–H250. In HSE06's charge −1 it brings the new bond Ga41–H250.", "Where a charge has rebonded, that goes into its binding and reaction energies too.", "With the passivant: In HSE06's charge +3 every held start rebonded, so that the defect left the site at which it was made, or spread into the glass. A level to a charge that stayed includes that rearrangement, which needn't be undone when the carrier returns.", "With the passivant: In r²SCAN charge +4 lies 1.04 eV lower, by its relaxation alone, once the defect has moved to a site nearby, which isn't counted here.", "With the passivant: In HSE06 these atoms have left their sites in the clean stack, by up to 1.9 Å: in charge +4, O185. The energies and levels of such a charge include that rearrangement.", "With the passivant: In charge +4 it lies 0.3 Å into the amorphous SiO₂ from interface 1, β-Ga₂O₃(-201) under amorphous SiO₂.", "With the passivant: In charge +3 it lies 0.2 Å into the amorphous SiO₂ from interface 1, β-Ga₂O₃(-201) under amorphous SiO₂.", "With the passivant: In charge +2 it lies 0.6 Å into the amorphous SiO₂ from interface 1, β-Ga₂O₃(-201) under amorphous SiO₂."], "conventions": "Edges, levels and orbitals count from each functional's own valence edge of β-Ga₂O₃, where that layer comes nearest to the bare defect, though a lone interstitial inside that layer counts from the edge at its own place. A built-in field makes that edge vary with depth, which moves any energy that changes the charge. A binding energy is what it takes to remove the passivant, and a reaction energy is negative where passivation gives energy off. An energy at an edge or at mid-gap has the Fermi level there in β-Ga₂O₃, and each defect in its lowest held charge. Atoms keep their numbers in the clean stack, added ones follow those, and z runs across the layers. Each near atom is at its periodic image nearest the defect, so a bond may cross the cell's edge. An IAO charge is an atom's charge in our DFT code's intrinsic atomic orbitals.", "band_edges_eV": {"HSE06": {"β-Ga₂O₃": {"valence": 0.0, "conduction": 4.19}, "amorphous SiO₂": {"valence": -0.86, "conduction": 6.62}}, "HISS": {"β-Ga₂O₃": {"valence": 0.0, "conduction": 5.35}, "amorphous SiO₂": {"valence": -0.9, "conduction": 7.64}}, "TASK": {"β-Ga₂O₃": {"valence": 0.0, "conduction": 4.22}, "amorphous SiO₂": {"valence": -0.95, "conduction": 7.54}}, "r²SCAN": {"β-Ga₂O₃": {"valence": 0.0, "conduction": 3.02}, "amorphous SiO₂": {"valence": -0.86, "conduction": 5.5}}, "G₀W₀ from HSE06, in the bulk crystal, on HSE06's scale, with no like correction to the defect's levels": {"known_error": "G₀W₀'s edges aren't shown to be better than the hybrids'. It has no vertex terms or vibrations, its gap of Si is 1.41 eV, or 26% over the 1.12 measured at room temperature, and a start from r²SCAN made seven crystals' gaps 6 to 15% narrower.", "β-Ga₂O₃": {"valence": -1.09, "conduction": 4.38}}}, "binding_energy_eV": {"against 2 free H atoms": {"with both in charge +2": {"HSE06": 7.09, "HISS": 7.23, "r²SCAN": 7.14}, "with both in charge +1": {"HSE06": 5.75, "HISS": 5.88, "r²SCAN": 5.91}, "with both in charge 0": {"HSE06": 4.62, "HISS": 4.86, "r²SCAN": 4.8}, "at the valence edge": {"HSE06": 11.01, "HISS": 12.42, "r²SCAN": 9.24}, "at mid-gap": {"HSE06": 7.09, "HISS": 7.23, "r²SCAN": 7.14}, "at the conduction edge": {"HSE06": 4.62, "HISS": 4.86, "r²SCAN": 4.8}}, "against 2 separate atoms of interstitial H, as found at one place 5.2 Å into the β-Ga₂O₃": {"at the valence edge, where HSE06 gives that the charge +1": {"HSE06": 0.09, "r²SCAN": 0.04}, "at mid-gap, where HSE06 gives that the charge +1": {"HSE06": 0.36}, "at the conduction edge, where HSE06 gives that the charge −1": {"HSE06": 1.49, "r²SCAN": 1.65}}}, "reaction_energy_at_mid-gap_eV": {"exchanging atoms with H₂ molecules": {"HSE06": -2.56, "HISS": -2.7, "r²SCAN": -2.47}}, "effect on the gap of β-Ga₂O₃": {"bare, it has a deep level in the gap; with the passivant, it has a deep level in the gap, but in charge +4 and +2 the passivant has left the vacancy": ["HSE06", "HISS", "TASK", "r²SCAN"]}, "lowest_held_charges_as_the_Fermi_level_rises_through_that_gap": {"bare": {"HSE06": ["+2", "0"], "HISS": ["+2", "0"], "TASK": ["+2", "0"], "r²SCAN": ["+2", "0"]}, "passivated": {"HSE06": ["+4", "+2", "0"], "HISS": ["+4", "+2", "0"], "TASK": ["+4", "+2", "0"], "r²SCAN": ["+4", "+2", "0"]}}, "charge_transition_levels_eV": {"bare": {"+2/+1, which are never the lowest together in HSE06": {"HSE06": 2.64, "HISS": 3.29, "TASK": 1.73, "r²SCAN": 1.68}, "+2/0": {"HSE06": 2.45, "HISS": 3.13, "TASK": 1.63, "r²SCAN": 1.54}, "+1/0, which are never the lowest together in HSE06": {"HSE06": 2.27, "HISS": 2.97, "TASK": 1.53, "r²SCAN": 1.4}}, "passivated": {"+4/+3, which are never the lowest together in HSE06": {"HSE06": 2.37, "HISS": 2.99, "TASK": 1.53, "r²SCAN": 1.44}, "+4/+2": {"HSE06": 1.96, "HISS": 2.6, "TASK": 1.35, "r²SCAN": 1.05}, "+3/+2, which are never the lowest together in HSE06": {"HSE06": 1.55, "HISS": 2.2, "TASK": 1.16, "r²SCAN": 0.66}, "+2/+1, which are never the lowest together in HSE06": {"HSE06": 3.97, "HISS": 4.63, "TASK": 2.73, "r²SCAN": 2.91}, "+2/0": {"HSE06": 3.69, "HISS": 4.31, "TASK": 2.71, "r²SCAN": 2.71}, "+1/0, which are never the lowest together in HSE06": {"HSE06": 3.4, "HISS": 3.99, "TASK": 2.7, "r²SCAN": 2.51}}}, "agreement_of_the_functionals": {"spread_of_the_binding_energy_at_mid-gap": "0.14 eV, or 2% of HSE06's binding energy", "all_give_the_reaction_with_the_elements_one_sign": true}, "bare_at_mid-gap_in_HSE06": [{"charge": "+2", "net_spin_moment_mu_B": 0, "atoms": [{"atom": "Ga57", "bonds_angstrom": {"O132": 1.809, "O144": 1.834, "O185": 1.859, "O245": 2.239}, "bond_angles_degrees": [83.0, 89.6, 105.5, 115.5, 130.0, 139.8], "iao_charge": 1.2, "iao_charge_in_the_clean_stack": 1.19}, {"atom": "Ga58", "bonds_angstrom": {"O203": 1.779, "O149": 1.85, "O138": 1.875, "O185": 1.913}, "bond_angles_degrees": [77.2, 93.9, 98.5, 107.2, 124.0, 161.2], "iao_charge": 1.19, "iao_charge_in_the_clean_stack": 1.16}, {"atom": "Ga48", "bonds_angstrom": {"O112": 1.894, "O121": 1.928, "O125": 1.929, "O110": 1.937, "O103": 1.937}, "iao_charge": 1.13, "iao_charge_in_the_clean_stack": 1.14}, {"atom": "Ga46", "bonds_angstrom": {"O108": 1.9, "O142": 1.911, "O113": 1.94, "O129": 2.007, "O102": 2.022}, "iao_charge": 1.13, "iao_charge_in_the_clean_stack": 1.12}, {"atom": "O124", "bonds_angstrom": {"Si165": 1.667, "Ga53": 2.1, "Ga47": 2.105}, "bond_angles_degrees": [93.5, 121.9, 131.0], "iao_charge": -0.82, "iao_charge_in_the_clean_stack": -0.82}], "distances_across_the_defect_angstrom": {"Ga57–Ga58": 3.45, "Ga58–Ga48": 4.0, "Ga57–Ga48": 4.34}, "new_bonds_angstrom": {"Ga57–O245": 2.24, "O138–Si152": 1.92}, "broken_bonds_angstrom": {"Ga46–O124": 2.55}, "largest_move_of_a_host_atom_angstrom": {"within 5 Å": 0.8, "beyond": 0.34}, "localised_orbitals": [{"eV": 4.01, "spin": "both", "filling": 0.0, "share_on_the_near_atoms": 0.47, "largest_shares": {"Ga57": 0.11, "Ga58": 0.08, "O185": 0.06, "O144": 0.04}}, {"eV": 5.39, "spin": "both", "filling": 0.0, "share_on_the_near_atoms": 0.39, "largest_shares": {"Ga57": 0.11, "Ga58": 0.07, "O185": 0.04, "Ga48": 0.03}}], "included_correction_for_periodic_images_eV": 0.27}], "passivated_in_HSE06": [{"charge": "+4", "net_spin_moment_mu_B": 0, "atoms": [{"atom": "H250", "bonds_angstrom": {"O203": 1.035}, "iao_charge": 0.4}, {"atom": "H251", "bonds_angstrom": {"O185": 0.969}, "iao_charge": 0.44}, {"atom": "Ga57", "bonds_angstrom": {"O132": 1.794, "O144": 1.797, "O185": 1.923, "O245": 2.113}, "bond_angles_degrees": [89.8, 105.0, 108.8, 109.2, 114.7, 125.7], "iao_charge": 1.22, "iao_charge_in_the_clean_stack": 1.19}, {"atom": "Ga58", "bonds_angstrom": {"O149": 1.807, "O138": 1.843, "O203": 1.866, "O185": 1.897}, "bond_angles_degrees": [94.6, 95.1, 110.7, 113.2, 120.0, 124.1], "iao_charge": 1.25, "iao_charge_in_the_clean_stack": 1.16}, {"atom": "Ga48", "bonds_angstrom": {"O103": 1.909, "O112": 1.91, "O125": 1.929, "O110": 1.931, "O121": 1.944}, "iao_charge": 1.13, "iao_charge_in_the_clean_stack": 1.14}, {"atom": "Ga46", "bonds_angstrom": {"O108": 1.874, "O142": 1.919, "O102": 1.957, "O113": 1.963, "O129": 1.989}, "iao_charge": 1.13, "iao_charge_in_the_clean_stack": 1.12}, {"atom": "O124", "bonds_angstrom": {"Si165": 1.672, "Ga53": 2.055, "Ga47": 2.188}, "bond_angles_degrees": [87.7, 125.6, 133.7], "iao_charge": -0.83, "iao_charge_in_the_clean_stack": -0.82}, {"atom": "Ga53", "bonds_angstrom": {"O116": 1.861, "O137": 1.915, "O95": 1.921, "O113": 1.966, "O124": 2.055}, "iao_charge": 1.13, "iao_charge_in_the_clean_stack": 1.12}], "distances_across_the_defect_angstrom": {"Ga57–Ga58": 3.44, "Ga58–Ga48": 3.86, "Ga57–Ga48": 4.17}, "new_bonds_angstrom": {"Ga57–O245": 2.11, "Ga59–O104": 2.02, "O138–Si152": 1.68, "O185–H251": 0.97, "O203–H250": 1.04}, "broken_bonds_angstrom": {"Ga46–O124": 2.64, "Ga53–O138": 3.02, "Ga59–O220": 3.31, "Si152–O185": 3.82}, "largest_move_of_a_host_atom_angstrom": {"within 5 Å": 1.97, "beyond": 0.4}, "localised_orbitals": [{"eV": 4.01, "spin": "both", "filling": 0.0, "share_on_the_near_atoms": 0.35, "largest_shares": {"Ga57": 0.17, "O245": 0.05, "O185": 0.05, "Ga58": 0.04}}], "included_correction_for_periodic_images_eV": 0.97}, {"charge": "+3", "net_spin_moment_mu_B": 1, "atoms": [{"atom": "H250", "bonds_angstrom": {"O203": 1.046}, "iao_charge": 0.4}, {"atom": "H251", "bonds_angstrom": {"O185": 0.971}, "iao_charge": 0.43}, {"atom": "Ga57", "bonds_angstrom": {"O144": 1.866, "O132": 1.867, "O185": 2.078}, "bond_angles_degrees": [96.0, 103.0, 108.8], "iao_charge": 0.83, "iao_charge_in_the_clean_stack": 1.19}, {"atom": "Ga58", "bonds_angstrom": {"O149": 1.801, "O138": 1.851, "O185": 1.861, "O203": 1.861}, "bond_angles_degrees": [96.4, 99.6, 108.3, 110.6, 117.4, 125.8], "iao_charge": 1.23, "iao_charge_in_the_clean_stack": 1.16}, {"atom": "Ga48", "bonds_angstrom": {"O103": 1.936, "O110": 1.939, "O121": 1.942, "O125": 1.945, "O112": 1.949}, "iao_charge": 1.12, "iao_charge_in_the_clean_stack": 1.14}, {"atom": "Ga52", "bonds_angstrom": {"O91": 1.831, "O132": 1.915, "O114": 1.951, "O129": 2.024, "O113": 2.079}, "iao_charge": 1.12, "iao_charge_in_the_clean_stack": 1.11}, {"atom": "O138", "bonds_angstrom": {"Si152": 1.682, "Ga58": 1.851}, "bond_angles_degrees": [143.0], "iao_charge": -0.84, "iao_charge_in_the_clean_stack": -0.79}, {"atom": "Ga53", "bonds_angstrom": {"O116": 1.861, "O137": 1.917, "O95": 1.934, "O113": 1.988, "O124": 2.005}, "iao_charge": 1.13, "iao_charge_in_the_clean_stack": 1.12}], "distances_across_the_defect_angstrom": {"Ga57–Ga58": 3.18, "Ga58–Ga48": 3.66, "Ga57–Ga48": 3.9}, "new_bonds_angstrom": {"Ga59–O104": 2.03, "O138–Si152": 1.68, "O185–H251": 0.97, "O203–H250": 1.05}, "broken_bonds_angstrom": {"Ga52–O138": 2.31, "Ga53–O138": 3.09, "Ga59–O220": 3.39, "Si152–O185": 4.15}, "largest_move_of_a_host_atom_angstrom": {"within 5 Å": 2.52, "beyond": 0.29}, "hirshfeld_spins": {"Ga57": 0.57}, "hyperfine_couplings_MHz": [{"atom": "Ga57", "isotope": "Ga-69", "isotropic": 5667.6, "principal_values": [5584.1, 5587.4, 5831.4]}, {"atom": "O185", "isotope": "O-17", "isotropic": -91.7, "principal_values": [-114.2, -80.6, -80.4]}, {"atom": "O132", "isotope": "O-17", "isotropic": -80.3, "principal_values": [-103.3, -69.0, -68.7]}, {"atom": "O144", "isotope": "O-17", "isotropic": -79.1, "principal_values": [-96.1, -70.8, -70.3]}], "localised_orbitals": [{"eV": 1.34, "spin": "up", "filling": 1.0, "share_on_the_near_atoms": 0.72, "largest_shares": {"Ga57": 0.53}}, {"eV": 3.45, "spin": "down", "filling": 0.0, "share_on_the_near_atoms": 0.52, "largest_shares": {"Ga57": 0.31, "O185": 0.05}}], "included_correction_for_periodic_images_eV": 0.49}, {"charge": "+2", "net_spin_moment_mu_B": 0, "atoms": [{"atom": "H250", "bonds_angstrom": {"O203": 0.994}, "iao_charge": 0.4}, {"atom": "H251", "bonds_angstrom": {"O185": 0.973}, "iao_charge": 0.41}, {"atom": "Ga57", "bonds_angstrom": {"O132": 1.857, "O144": 1.863, "O103": 2.117, "Ga58": 2.504}, "bond_angles_degrees": [82.6, 97.9, 103.6, 108.3, 111.7, 148.9], "iao_charge": 0.79, "iao_charge_in_the_clean_stack": 1.19}, {"atom": "Ga58", "bonds_angstrom": {"O138": 1.868, "O149": 1.901, "O203": 2.028, "Ga57": 2.504}, "bond_angles_degrees": [84.4, 96.4, 100.2, 114.5, 127.5, 132.4], "iao_charge": 0.84, "iao_charge_in_the_clean_stack": 1.16}, {"atom": "Ga48", "bonds_angstrom": {"O112": 1.892, "O121": 1.904, "O125": 1.926, "O110": 1.962, "O103": 1.985}, "iao_charge": 1.1, "iao_charge_in_the_clean_stack": 1.14}, {"atom": "Ga56", "bonds_angstrom": {"O135": 1.799, "O144": 1.811, "O142": 1.851, "O245": 2.097}, "bond_angles_degrees": [97.1, 100.8, 109.5, 111.3, 115.0, 120.5], "iao_charge": 1.17, "iao_charge_in_the_clean_stack": 1.15}, {"atom": "O102", "bonds_angstrom": {"Ga41": 1.881, "Ga46": 1.903, "Ga47": 1.971}, "bond_angles_degrees": [104.9, 122.3, 131.1], "iao_charge": -0.76, "iao_charge_in_the_clean_stack": -0.74}, {"atom": "O185", "bonds_angstrom": {"H251": 0.973, "Si152": 1.649}, "bond_angles_degrees": [115.3], "iao_charge": -0.79, "iao_charge_in_the_clean_stack": -0.83}], "distances_across_the_defect_angstrom": {"Ga57–Ga58": 2.5, "Ga57–Ga48": 2.95, "Ga58–Ga48": 3.46}, "new_bonds_angstrom": {"Ga56–O245": 2.1, "Ga57–O103": 2.12, "Ga59–O104": 2.05, "O185–H251": 0.97, "O203–H250": 0.99}, "broken_bonds_angstrom": {"Ga56–O102": 2.88, "Ga57–O185": 2.94, "Ga59–O220": 3.4}, "largest_move_of_a_host_atom_angstrom": {"within 5 Å": 0.9, "beyond": 0.2}, "localised_orbitals": [{"eV": -0.07, "spin": "both", "filling": 1.0, "share_on_the_near_atoms": 0.71, "largest_shares": {"Ga57": 0.25, "Ga58": 0.23, "O138": 0.07, "O132": 0.06}}], "included_correction_for_periodic_images_eV": 0.32, "near_atoms_angstrom": {"Ga57": [0.79, 0.16, -0.93], "Ga58": [-0.8, -1.68, -0.31], "O144": [1.52, 1.83, -0.54], "O185": [1.15, -2.09, 0.92], "O132": [2.27, -0.89, -1.3], "H251": [1.12, -1.76, 1.83], "O103": [0.2, 1.14, -2.71], "Ga48": [-1.72, 1.09, -2.18], "O203": [-1.45, -2.18, 1.54], "O125": [-1.15, 2.63, -1.16], "O138": [0.11, -3.04, -1.21], "O198": [0.18, -1.05, 3.22], "O149": [-2.58, -2.06, -0.84], "O205": [1.06, 1.31, 3.07], "Ga47": [0.57, 2.99, -1.85], "O121": [-3.3, 0.62, -1.23], "O110": [-2.06, -0.57, -3.17], "H250": [-2.14, -2.89, 1.56], "Ga56": [3.26, 2.28, -0.32], "Si152": [2.33, -3.19, 0.61], "Si181": [2.21, 2.32, 2.56], "O245": [3.45, 1.62, 1.65], "O227": [1.64, 3.47, 1.61], "Si169": [0.57, 0.22, 4.19], "O135": [4.44, 1.21, -1.16], "O112": [-2.75, 2.29, -3.22], "O102": [2.26, 3.43, -2.77], "O142": [3.8, 4.05, -0.5], "Ga41": [3.37, 2.4, -3.88], "Ga46": [2.86, 5.04, -1.94]}}, {"charge": "+1", "net_spin_moment_mu_B": 1, "atoms": [{"atom": "H250", "bonds_angstrom": {"O121": 0.963}, "iao_charge": 0.42}, {"atom": "H251", "bonds_angstrom": {"Ga58": 1.662}, "iao_charge": -0.18}, {"atom": "Ga57", "bonds_angstrom": {"O132": 1.874, "O144": 2.012, "O185": 2.06}, "bond_angles_degrees": [82.8, 95.9, 170.9], "iao_charge": 0.75, "iao_charge_in_the_clean_stack": 1.19}, {"atom": "Ga58", "bonds_angstrom": {"H251": 1.662, "O203": 1.818, "O138": 1.857, "O149": 1.994, "O185": 2.03}, "iao_charge": 1.0, "iao_charge_in_the_clean_stack": 1.16}, {"atom": "Ga48", "bonds_angstrom": {"O103": 1.898, "O112": 1.904, "O125": 1.908, "O110": 1.91, "O121": 2.085}, "iao_charge": 1.13, "iao_charge_in_the_clean_stack": 1.14}], "distances_across_the_defect_angstrom": {"Ga57–Ga58": 2.89, "Ga58–Ga48": 3.73, "Ga57–Ga48": 3.99}, "new_bonds_angstrom": {"Ga58–H251": 1.66}, "largest_move_of_a_host_atom_angstrom": {"within 5 Å": 0.5, "beyond": 0.25}, "hirshfeld_spins": {"Ga57": 0.52, "O144": 0.09, "O185": 0.09}, "hyperfine_couplings_MHz": [{"atom": "Ga57", "isotope": "Ga-69", "isotropic": 6062.3, "principal_values": [5997.8, 6013.3, 6175.8]}, {"atom": "O144", "isotope": "O-17", "isotropic": -165.4, "principal_values": [-190.3, -153.2, -152.7]}, {"atom": "Ga58", "isotope": "Ga-69", "isotropic": 121.1, "principal_values": [113.9, 114.1, 135.3]}, {"atom": "O185", "isotope": "O-17", "isotropic": -82.4, "principal_values": [-109.3, -69.1, -68.9]}], "localised_orbitals": [{"eV": 2.84, "spin": "up", "filling": 1.0, "share_on_the_near_atoms": 0.81, "largest_shares": {"Ga57": 0.47, "O144": 0.1, "O185": 0.1}}, {"eV": 4.91, "spin": "down", "filling": 0.0, "share_on_the_near_atoms": 0.51, "largest_shares": {"Ga57": 0.28, "O144": 0.06, "O185": 0.05, "H251": 0.05}}], "included_correction_for_periodic_images_eV": 0.07}, {"charge": "0", "net_spin_moment_mu_B": 0, "atoms": [{"atom": "H250", "bonds_angstrom": {"Ga57": 1.509}, "iao_charge": -0.13}, {"atom": "H251", "bonds_angstrom": {"Ga58": 1.698, "Ga57": 1.869}, "bond_angles_degrees": [104.6], "iao_charge": -0.18}, {"atom": "Ga57", "bonds_angstrom": {"H250": 1.509, "O132": 1.843, "H251": 1.869, "O144": 1.963, "O185": 2.165}, "iao_charge": 0.84, "iao_charge_in_the_clean_stack": 1.19}, {"atom": "Ga58", "bonds_angstrom": {"H251": 1.698, "O203": 1.817, "O138": 1.863, "O149": 1.969, "O185": 1.987}, "iao_charge": 1.05, "iao_charge_in_the_clean_stack": 1.16}, {"atom": "Ga48", "bonds_angstrom": {"O121": 1.918, "O112": 1.926, "O125": 1.931, "O103": 1.951, "O110": 1.964}, "iao_charge": 1.12, "iao_charge_in_the_clean_stack": 1.14}], "distances_across_the_defect_angstrom": {"Ga57–Ga58": 2.82, "Ga58–Ga48": 3.76, "Ga57–Ga48": 3.82}, "new_bonds_angstrom": {"Ga57–H250": 1.51, "Ga57–H251": 1.87, "Ga58–H251": 1.7}, "largest_move_of_a_host_atom_angstrom": {"within 5 Å": 0.35, "beyond": 0.3}, "localised_orbitals": [{"eV": 0.74, "spin": "both", "filling": 1.0, "share_on_the_near_atoms": 0.9, "largest_shares": {"H250": 0.28, "O185": 0.21, "O144": 0.09, "O138": 0.09}}], "included_correction_for_periodic_images_eV": 0.0}], "hydrogen's_vibrations_in_r²SCAN": {"charge": "+2", "stretches_with_only_that_bond's_atoms_moving_per_cm": [{"bond": "O185–H251", "length_angstrom": 0.976, "with_H": {"harmonic": 3526, "anharmonic_fundamental": 3288}, "with_D": {"harmonic": 2567, "anharmonic_fundamental": 2441}}], "harmonic_modes_of_its_H_with_all_other_atoms_held_per_cm": [556, 668, 1015, 1208, 3006, 3425], "their_zero_point_energy_eV": {"H": 0.612, "D": 0.433}}, "higher_forms_with_the_passivant": {"charge +4": {"r²SCAN": [{"eV_higher": 0.61, "net_spin_moment_mu_B": 0, "new_bonds_angstrom": {"Ga57–O245": 2.05, "O138–Si152": 1.7, "O149–H251": 0.98, "O185–H250": 0.97}, "broken_bonds_angstrom": {"Ga46–O124": 2.68, "Ga49–O149": 2.4, "Ga53–O138": 2.86, "Si152–O185": 3.86}}, {"eV_higher": 1.05, "net_spin_moment_mu_B": 0, "new_bonds_angstrom": {"Ga57–O245": 2.12, "O110–H251": 0.98, "O121–H250": 0.97}, "broken_bonds_angstrom": {"Ga54–O112": 2.48}}, {"eV_higher": 1.35, "net_spin_moment_mu_B": 0, "new_bonds_angstrom": {"Ga57–O245": 2.11, "O121–H251": 0.97, "O149–H250": 0.97}}]}, "charge +2": {"HSE06": [{"eV_higher": 0.19, "net_spin_moment_mu_B": 0, "new_bonds_angstrom": {"Ga57–H251": 1.72, "Ga58–H251": 1.82}}], "r²SCAN": [{"eV_higher": 0.06, "net_spin_moment_mu_B": 0, "new_bonds_angstrom": {"Ga57–H251": 1.72, "Ga58–H251": 1.8, "O121–H250": 0.97}}, {"eV_higher": 0.19, "net_spin_moment_mu_B": 0, "new_bonds_angstrom": {"O121–H250": 0.97, "O149–H251": 0.98}, "broken_bonds_angstrom": {"Ga57–O185": 2.77, "Ga58–O149": 2.67}}, {"eV_higher": 0.4, "net_spin_moment_mu_B": 0, "new_bonds_angstrom": {"Ga57–O103": 2.13, "O144–H251": 0.99, "O185–H250": 0.98}, "broken_bonds_angstrom": {"Ga57–O185": 2.94}}, {"eV_higher": 0.58, "net_spin_moment_mu_B": 0, "new_bonds_angstrom": {"O121–H251": 0.97, "O144–H250": 0.99}}, {"eV_higher": 0.84, "net_spin_moment_mu_B": 0, "new_bonds_angstrom": {"Ga57–H251": 1.68, "Ga58–H251": 1.75, "O185–H250": 1.01}, "broken_bonds_angstrom": {"Ga58–O185": 2.52}}]}, "charge +1": {"r²SCAN": [{"eV_higher": 0.25, "net_spin_moment_mu_B": 1, "new_bonds_angstrom": {"Ga57–H251": 1.92, "Ga58–H251": 1.62, "O185–H250": 0.98}, "broken_bonds_angstrom": {"Ga57–O185": 2.43}}, {"eV_higher": 0.57, "net_spin_moment_mu_B": 1, "new_bonds_angstrom": {"Ga57–H251": 1.53, "O121–H250": 0.97}}, {"eV_higher": 1.98, "net_spin_moment_mu_B": 1, "new_bonds_angstrom": {"Ga57–H250": 1.51, "Ga57–H251": 1.89, "Ga58–H251": 1.65}, "broken_bonds_angstrom": {"Ga57–O185": 2.4}}]}, "charge 0": {"r²SCAN": [{"eV_higher": 0.26, "net_spin_moment_mu_B": 0, "new_bonds_angstrom": {"Ga56–O245": 1.81, "Ga57–O103": 2.2, "O149–H251": 0.98, "Si181–H250": 1.46}, "broken_bonds_angstrom": {"Ga56–O102": 3.19, "Ga57–O185": 3.29, "Ga58–O149": 2.81, "Si181–O245": 2.63}}, {"eV_higher": 0.53, "net_spin_moment_mu_B": 0, "new_bonds_angstrom": {"Ga58–H251": 1.6, "O185–H250": 0.97}, "broken_bonds_angstrom": {"Ga57–O185": 2.72, "Ga58–O185": 2.57}}, {"eV_higher": 0.68, "net_spin_moment_mu_B": 0, "new_bonds_angstrom": {"Ga58–H251": 1.67, "O121–H250": 0.97}, "broken_bonds_angstrom": {"Ga57–O185": 2.31}}]}}, "run_times": ["r²SCAN relaxation in our DFT code (249 atoms): 51 s on 16 vCPUs (AMD EPYC).", "search of the defect's forms with the learned potential PET-MAD, 6 runs (248 to 250 atoms): 136 to 612 s each on 16 vCPUs (AMD EPYC, Intel Xeon).", "r²SCAN single point with a search for lower states in our DFT code (249 atoms): 101 s on 16 vCPUs (AMD EPYC).", "r²SCAN rough single points on the proposed forms in our DFT code, 11 runs (248 to 250 atoms): 67 to 239 s each on 16 vCPUs (AMD EPYC, AMD EPYC 9755, Intel Xeon, Intel Xeon 6975P-C).", "r²SCAN relaxation in our DFT code, 71 runs (248 to 250 atoms): 11 to 26 s each on one H100.", "relaxations with a learned potential, and not DFT, 19 runs (248 to 250 atoms): 4 to 18 s each on one shared H100.", "r²SCAN single point with a search for lower states in our DFT code, 12 runs (248 to 250 atoms): 11 to 15 s each on one H100.", "HSE06 relaxation in our DFT code (249 atoms): 293 s on 16 vCPUs (AMD EPYC).", "HSE06 single point with a search for lower states in our DFT code (249 atoms): 37 s on one H200.", "HSE06 relaxation in our DFT code, 13 runs (248 to 250 atoms): 16 to 31 s each on one H100.", "HSE06 single point with a search for lower states in our DFT code, 11 runs (248 to 250 atoms): 34 to 58 s each on one H100.", "HISS single point with a search for lower states in our DFT code, 9 runs (248 to 250 atoms): 49 to 61 s each on one H100.", "TASK single point with a search for lower states in our DFT code, 8 runs (248 to 250 atoms): 12 to 15 s each on one H100.", "TASK single point with a search for lower states in our DFT code (249 atoms): 143 s on 16 vCPUs (AMD EPYC).", "r²SCAN displacements of hydrogen in our DFT code (250 atoms): 1,043 s on 16 vCPUs (AMD EPYC 9755)."]}